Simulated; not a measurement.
{"formula": "WS2", "space_group": "P-6m2", "property": "point defect", "of": {"defect": "S vacancy", "site": ["S", "2g", 0, 0, 0.4042]}, "method": {"name": "r²SCAN+rVV10 supercell at one k-point, searched from several starting structures in PBEsol, corrected for its size, and set against HSE06's band edges", "program": "VASP 6.6.1, with our DFT code for the band edges and the permittivity, and pydefect 0.10.1 for the correction", "known_error": "Seven anion vacancies' levels were 0.6 eV from measured ones on average; formation energies were 0.5 eV off for Schottky and Frenkel pairs, nearly all in halides, and a like calculation of neutral oxygen vacancies was 0.8 eV off."}, "notes": ["The remaining notes are on the crystal's structure and ground state.", "The gap in r²SCAN+rVV10 is typically 20 to 30% too narrow, by our tests."], "caution": "Some of these results are doubtful; see the notes after them.", "values": {"host_band_gap_eV": 1.68, "stable_charges": [0, -1], "further_charges_may_be_stable": true, "transition_levels": [{"charges": "0/-1", "above_valence_band_eV": 1.32, "below_conduction_band_eV": 0.36}], "formation_energy_with_fermi_level_at_valence_band_top_eV": {"0": 1.92, "-1": 3.24}, "formation_energy_with_fermi_level_in_mid_gap_eV": 1.92, "growth_for_these_energies": {"favours_the_defect": "most", "chemical_potentials_from_elements_at_0_K_eV": {"S": -1.36}, "in_equilibrium_with": ["elemental W"]}, "opposite_growth": {"chemical_potentials_from_elements_at_0_K_eV": {"S": 0.0}, "in_equilibrium_with": ["elemental S"], "adds_to_formation_energy_eV": 1.36}, "unpaired_electrons": {"0": 0, "-1": 1}, "capture_of_a_carrier": {"charge_before": -1, "captures": "hole", "zero_phonon_line_eV": 1.32, "relaxation_energy_eV": 0.08, "mean_phonon_energy_meV": null, "huang_rhys_factor": null, "classical_barrier_to_nonradiative_capture_eV": null, "emission_peak_if_radiative_eV": 1.24, "emission_width_at_300_K_eV": 0.15}}, "structure": {"cell": {"a": 3.169, "c": 19.319}, "sites": [["W", "1a", 0, 0, 0], ["W", "2h", "1/3", "2/3", 0.3233], ["S", "2g", 0, 0, 0.2424], ["S", "2g", 0, 0, 0.4042], ["S", "2h", "1/3", "2/3", 0.0809]], "relaxed_in": "r²SCAN+rVV10", "starting_structure": "a calculated one from the Alexandria database"}, "ground_state": {"method": "r²SCAN+rVV10", "program": "our DFT code", "energy_above_hull_meV_per_atom": 8, "magnetic_order": "none"}, "notes_on_the_results": {"notes": ["Charges from +2 to −2 were calculated, in a supercell of 81 atoms whose images lie 9.5 Å apart. There, at one mean-value k-point, away from Γ, VASP relaxed eleven defect structures with PBEsol, and then, with r²SCAN+rVV10, the best at each charge that the defect held. A relaxation stops, often at its first step in the second functional, once it is predicted to gain under 4 meV more in the first or 8 meV in the second, and that gain is counted. One that runs out of steps may have up to 50 meV left. The size correction (after Kumagai and Oba) uses a static permittivity of 4.8 to 12.9 by axis. Of three sites it is on the one that is lowest at a charge of +2, by 0.08 and 0.20 eV in PBEsol. Its other charges were started only there, and on another site its levels may differ.", "Aligned by the mean electrostatic potential, HSE06's valence-band top lies 0.23 eV below r²SCAN+rVV10's, and its conduction-band bottom 0.21 eV above r²SCAN+rVV10's, whose gap is 1.24 eV with the supercell's settings. These values leave out spin–orbit coupling, which narrows the ground state's gap by 0.07 eV. Unless it is said below, a deep level stays put while those edges move, so its depth changes by that edge's shift.", "It isn't clear whether one of its orbitals shifts with a band edge from r²SCAN to HSE06, which leaves its level (−1/−2) unsettled.", "At a charge of 0, its 3 nearest W (at first 2.41 Å away) move about 0.05 Å inwards. At a charge of −1, with one unpaired electron and 78% of the atoms' spin on two W, its 3 nearest W (at first 2.41 Å away) move by under 0.05 Å on average. At a charge of −2, its 3 nearest W (at first 2.41 Å away) move by under 0.05 Å on average.", "At a charge of −1 the defect can capture a hole from the valence-band top, which frees 1.32 eV. The atoms then move, by 1.5 amu^½ Å in mass-weighted distance, and give 0.08 eV to phonons, so the emission peaks at 1.24 eV. They relax too little within the cell for the phonons' energy to be told from noise, but by a classical estimate the band is 0.15 eV wide at half its height at 300 K. As it came, that energy is 23 meV, for a Huang–Rhys factor of 3.3, which is only for information. The two states' parabolas cross 5.1 eV up, which is the classical barrier to capture without light. Any error in HSE06's gap passes into these energies. With so little relaxation the barrier can't be told from noise either. In our tests in GaN, this method's emission peaks were 0.15 to 0.9 eV too low.", "The energy at a charge of −2 turns on whether one of its orbitals shifts with a band edge from r²SCAN to HSE06, so neither that nor its levels are settled. Whether a charge more negative than −1 is stable isn't known, since that turns on an energy that this method can't give.", "These numbers aren't settled, and are only for information. With the Fermi level at the valence-band top, the formation energy came out at 4.62 eV at a charge of −2. Counted from the valence-band top, the runs put the level (−1/−2) at 1.37 eV.", "The remaining notes are on the crystal's structure and ground state.", "The crystal lies 8 meV per atom above another structure of this formula, a measured one (COD 9012191) in space group P6_3/mmc."]}, "run_times": {"this_property": ["Our DFT code, r²SCAN single point, 2 runs (9 atoms): 6 s (98 k-points) and 12 s (288 k-points) on 4 vCPUs (AMD EPYC).", "Our DFT code, r²SCAN single point with band energies, 3 runs (9 atoms, 98 k-points): from 6 s (bands at 8 k-points) to 14 s (bands at 67 k-points) on 4 vCPUs (AMD EPYC), summing to 29 s.", "Our DFT code, HSE06 single point with band energies (9 atoms, 162 k-points, bands at 2 k-points): 59 s on 16 vCPUs (Intel Xeon).", "Our DFT code, r²SCAN single point with band energies (9 atoms, 162 k-points, bands at 4 k-points): 9 s on 4 vCPUs (Intel Xeon).", "Our DFT code, r²SCAN DFPT Γ-point phonons, permittivity and Born charges with their ground state (9 atoms, 162 k-points, further k-points of its own for the field's response): 32 s on 16 vCPUs (Intel Xeon).", "pydefect, finite-size charge corrections, 12 runs: 2 s each on 4 vCPUs, summing to 24 s.", "Its runs, timed or not, include those on the perfect crystal, and any on an element, but not those behind its hull of competing phases."]}}